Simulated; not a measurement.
{"case": "Al in place of Si at the interface of SiO₂ on Si(111), abrupt model", "method": "The results below are calculated by density functional theory, and not measured. Each follows the name of its functional. The learned potential PET-MAD relaxed 277 starting structures. From its lowest and displacements of the best, r²SCAN in our DFT code (PAW, 500 eV, Gaussian smearing of 0.1 eV) relaxed 26 to 0.02 eV/Å on a shifted 3×3 k-mesh, and gave the listed sites' values on 6×6. The slab has a dipole correction. Its two ends are held, at the distance that PET-MAD's relaxation or else the clean cell gave, unless r²SCAN's stress across it was over 0.3 GPa and so reset that. HSE06, also in our DFT code, ran on the whole cell at r²SCAN's structures. Its value is its difference from r²SCAN on 3×3, added to r²SCAN's. Taking that on 2×2 instead moves the energies and shifts that are given by up to 0.01 eV. For the lower density, only each region's lowest site, and any undistorted rival of a distorted one, were relaxed again by r²SCAN in a wider cell, with spin where they had it and values on 3×3. The meshes leave a change of under about 0.03 eV between the densities unresolved. A site has spin only where a moment is given. Nothing has spin–orbit coupling.", "check_against_measurements": "This method failed its check against measurements: at Si/SiO₂, r²SCAN missed six segregation energies from silicon's interior by 0.46 eV (root mean square), binding all five donors and acceptors 0.4 to 0.5 eV too weakly, and HSE06 did no better. Four energies that involve the oxide's interior put the dopant 2.5 to 4.6 eV too high there, and five potential steps missed measured changes in the band offset, mostly at unknown densities of dopant, by 1.06 eV, against 0.64 eV for guessing no change. No measurement tested the offsets themselves, which site is lowest, or any interface but SiO₂ on Si and on SiC.", "numerical_checks": "In 13 cases at insulators, r²SCAN single points in VASP came within 0.06 eV of our DFT code's for one segregation energy each and any shift, and a finer k-mesh moved those by up to 0.03 eV. A longer search found one lower site for that energy, of N by 0.18 eV, and a form of Se in Si that only a dense sheet can take.", "limits": "This is one ordered interface at 0 K, with one dopant atom in each cell. It has no steps, dislocations, vacancies, clusters or second phases, which can dominate a real sample, and nothing tests whether so much of the dopant would dissolve.", "interface": "Calculated figures here are r²SCAN's, unless another method is named. The slab has 30 Å of Si(111), at r²SCAN's lattice constant (a = 5.444 Å), under 14 Å of SiO₂. The oxide is one small network of SiO₄ tetrahedra, of about 2.4 g/cm³ on average, which stands in for the glass but repeats with the cell. The middle of its widest cage is about 2.8 Å from the nearest atom. No bond dangles, and hydrogen closes both outer faces. The cell has four Si atoms that bond both to O and to the semiconductor, with which they are counted. They lie in one plane, and each has one O neighbour. It is from 256 networks that were annealed by switching bonds under a model of springs. Of the denser ones with this bonding, the learned potential PET-MAD picked and annealed four of low energy, and r²SCAN's energies chose among those. A real interface has many local structures, and this is only one. It was relaxed in r²SCAN with its top free, and its outer atoms at both ends are held from then on. Two dozen coolings of 3 ps with PET-MAD, which began at 700 to 1900 K, reached no lower structure (by more than 0.015 eV, once r²SCAN had relaxed the nearest).", "definitions": "The segregation energy is that of the cell with Al on the lowest site found at the interface, less that with it on the lowest found in one side's interior, both in place of Si. It is negative where the dopant prefers the interface, which reaches from about 4.3 Å under the boundary to 2.9 Å over it. The boundary is the height at which Si, below, meets SiO₂. The energies in sites count from that lowest site at the interface. Every cell is neutral and has one dopant, so in an interior too the dopants form a sheet. Its carriers can pass to the other side, 1 to 2 nm away, so that reference isn't a bulk crystal's at a set Fermi level. The shift, or potential step, is the rise that the dopant gives to the bands of SiO₂ against those of Si, from the electrostatic potential at each side's deep atoms. Al was also tried in place of O or as an interstitial, with DFT only where the potential put that near the lowest. Sites that replace different atoms are compared at the chemical potentials that the crystals Si and SiO₂ set, which is the oxygen-poor limit, with silica or germania in the quartz form.", "warnings": ["Some of these results are doubtful; see the notes after them."], "dopant_density_in_1e14_per_cm2": 1.95, "segregation_energy_eV": {"from the interior of Si": {"r2SCAN": -0.81, "HSE06": -0.64}, "from the interior of SiO₂": {"r2SCAN": null, "HSE06": null}}, "potential_step_eV": {"r2SCAN": 1.75, "HSE06": 1.77}, "lowest_site_at_the_interface": {"relaxed_in": "r2SCAN", "place": "the interface", "sort": "in place of Si", "height_over_the_boundary_A": 1.8, "neighbours": "4 O at 1.72 to 1.80 Å", "replaces_atom": 100}, "partition_energy_eV": {"inside SiO₂ less inside Si": {"r2SCAN": null, "HSE06": null}}, "at_a_lower_density_in_r2SCAN": {"dopant_density_in_1e14_per_cm2": 0.49, "segregation_energy_eV": {"from the interior of Si": -1.13, "from the interior of SiO₂": null}, "potential_step_eV": 0.53, "neighbours_at_the_interface": "4 O at 1.74 to 1.78 Å"}, "sites": [{"relaxed_in": "r2SCAN", "place": "the interior of Si", "sort": "in place of Si", "height_over_the_boundary_A": -13.3, "neighbours": "4 Si at 2.42 to 2.43 Å", "replaces_atom": 33, "counts_as_the_interface": false, "energy_eV": {"r2SCAN": 0.81, "HSE06": 0.64}}, {"relaxed_in": "r2SCAN", "place": "the sixth atomic layer of Si", "sort": "in place of Si", "height_over_the_boundary_A": -7.9, "neighbours": "4 Si at 2.43 to 2.44 Å", "replaces_atom": 22, "counts_as_the_interface": false, "energy_eV": {"r2SCAN": 0.75}}, {"relaxed_in": "r2SCAN", "place": "the third atomic layer of Si", "sort": "in place of Si", "height_over_the_boundary_A": -3.7, "neighbours": "4 Si at 2.45 to 2.47 Å", "replaces_atom": 11, "counts_as_the_interface": true, "energy_eV": {"r2SCAN": 0.53}, "potential_step_eV": {"r2SCAN": 0.19}}, {"relaxed_in": "r2SCAN", "place": "the first atomic layer of Si", "sort": "in place of Si", "height_over_the_boundary_A": -0.7, "neighbours": "1 O at 1.70 Å and 3 Si at 2.44 to 2.46 Å", "replaces_atom": 1, "counts_as_the_interface": true, "energy_eV": {"r2SCAN": 0.31}, "potential_step_eV": {"r2SCAN": 0.44}}, {"relaxed_in": "r2SCAN", "place": "the first atomic layer of Si", "sort": "in place of Si", "height_over_the_boundary_A": -0.7, "neighbours": "1 O at 1.70 Å and 3 Si at 2.45 to 2.47 Å", "replaces_atom": 2, "counts_as_the_interface": true, "energy_eV": {"r2SCAN": 0.18}, "potential_step_eV": {"r2SCAN": 0.43}}, {"relaxed_in": "r2SCAN", "place": "the first atomic layer of Si", "sort": "in place of Si", "height_over_the_boundary_A": -0.6, "neighbours": "1 O at 1.72 Å and 3 Si at 2.46 to 2.48 Å", "replaces_atom": 3, "counts_as_the_interface": true, "energy_eV": {"r2SCAN": 0.06, "HSE06": -0.07}, "potential_step_eV": {"r2SCAN": 0.33, "HSE06": 0.31}}, {"relaxed_in": "r2SCAN", "place": "the interface", "sort": "in place of Si", "height_over_the_boundary_A": 1.8, "neighbours": "4 O at 1.72 to 1.80 Å", "replaces_atom": 100, "counts_as_the_interface": true, "energy_eV": {"r2SCAN": 0.0, "HSE06": 0.0}, "potential_step_eV": {"r2SCAN": 1.75, "HSE06": 1.77}}, {"relaxed_in": "r2SCAN", "place": "the interior of SiO₂", "sort": "in place of Si", "height_over_the_boundary_A": 6.7, "neighbours": "4 O at 1.71 to 1.75 Å", "replaces_atom": 99, "moment_muB": {"r2SCAN": 0.5}, "counts_as_the_interface": false, "energy_eV": {"r2SCAN": 2.03}, "raises_the_upper_ends_levels_against_the_lowers_by_eV": {"r2SCAN": 2.85}}, {"relaxed_in": "r2SCAN", "place": "the interior of SiO₂", "sort": "in place of Si", "height_over_the_boundary_A": 6.9, "neighbours": "4 O at 1.71 to 1.76 Å", "replaces_atom": 86, "moment_muB": {"r2SCAN": 0.6}, "counts_as_the_interface": false, "energy_eV": {"r2SCAN": 1.97}, "raises_the_upper_ends_levels_against_the_lowers_by_eV": {"r2SCAN": 2.73}}], "change_in_an_electrons_potential_energy": {"about": "In r²SCAN, with the dopant on that lowest site: the median over the other atoms in slices of 4 Å, against the deep atoms of Si.", "height_over_the_boundary_A": [-29, -26, -22, -18, -14, -11, -6, -2, 2, 6, 10, 13], "eV": [-0.01, -0.01, 0.0, 0.01, 0.03, 0.05, 0.08, 0.22, 1.76, 1.75, 1.75, 1.74]}, "why_null": ["For r²SCAN's segregation energy from SiO₂, HSE06's segregation energy from SiO₂, r²SCAN's partition energy, HSE06's partition energy and the lower density's energy from SiO₂: inside SiO₂ the dopant trades charge with Si, so that its energy there is largely that of charging the slab, and depends on its depth."], "structures": {"about": "Cartesian positions in Å, both relaxed in r²SCAN. The doped one has the lowest site at the interface, and began from PET-MAD's relaxed structure. Atoms count from 1.", "cell": [[7.6995, 0.0, 0.0], [-3.8497, 6.668, 0.0], [0.0, 0.0, 59.3645]], "boundary_z": 37.83, "held_atoms": [73, 74, 75, 76, 77, 78, 79, 80, 81, 82, 83, 84, 85, 87, 95, 97, 102, 103, 104, 105, 106, 133, 135, 136, 137], "clean": ["Si -0.003 0.026 36.989", "Si 1.909 3.301 36.971", "Si -1.857 3.451 37.050", "Si -0.095 6.568 37.022", "Si 0.038 4.425 36.076", "Si 3.847 4.451 36.265", "Si 5.708 1.147 36.424", "Si 1.915 1.099 36.168", "Si 0.008 4.441 33.764", "Si 3.843 4.448 33.896", "Si 5.740 1.131 33.997", "Si 1.921 1.112 33.829", "Si 3.852 2.231 33.096", "Si 1.938 5.596 33.103", "Si -1.942 5.554 33.063", "Si -0.036 2.196 33.088", "Si 3.852 2.227 30.738", "Si 1.931 5.580 30.741", "Si -1.939 5.557 30.711", "Si -0.023 2.209 30.729", "Si 7.694 0.002 29.917", "Si 1.913 3.341 29.978", "Si 5.767 3.334 29.932", "Si 3.845 0.005 29.950", "Si 7.693 0.003 27.568", "Si 1.916 3.339 27.609", "Si 5.768 3.335 27.578", "Si 3.845 0.004 27.591", "Si -0.004 4.449 26.805", "Si 3.838 4.444 26.799", "Si 5.766 1.114 26.792", "Si 1.921 1.120 26.804", "Si -0.004 4.448 24.446", "Si 3.841 4.445 24.442", "Si 5.767 1.114 24.437", "Si 1.921 1.117 24.445", "Si 3.843 2.225 23.651", "Si 1.918 5.559 23.653", "Si -1.931 5.560 23.663", "Si -0.005 2.226 23.657", "Si 3.845 2.225 21.294", "Si 1.920 5.558 21.296", "Si -1.930 5.559 21.303", "Si -0.004 2.225 21.299", "Si -0.004 0.002 20.513", "Si 1.919 3.336 20.510", "Si -1.929 3.337 20.513", "Si 3.844 0.002 20.512", "Si -0.003 0.002 18.155", "Si 1.921 3.336 18.153", "Si -1.928 3.336 18.155", "Si 3.845 0.001 18.154", "Si -0.004 4.447 17.367", "Si 3.846 4.447 17.368", "Si 5.771 1.113 17.369", "Si 1.921 1.113 17.367", "Si -0.003 4.447 15.009", "Si 3.847 4.447 15.010", "Si 5.772 1.113 15.011", "Si 1.922 1.113 15.010", "Si 3.847 2.224 14.224", "Si 1.922 5.558 14.224", "Si -1.928 5.558 14.223", "Si -0.003 2.224 14.224", "Si 3.848 2.223 11.867", "Si 1.923 5.558 11.867", "Si -1.927 5.557 11.866", "Si -0.002 2.223 11.867", "Si 7.698 0.001 11.080", "Si 1.923 3.335 11.080", "Si 5.773 3.335 11.080", "Si 3.848 0.001 11.080", "Si 0.000 0.000 8.728", "Si 1.925 3.334 8.728", "Si -1.925 3.334 8.728", "Si 3.850 0.000 8.728", "Si 0.000 4.445 7.942", "Si 3.850 4.445 7.942", "Si 5.775 1.111 7.942", "Si 1.925 1.111 7.942", "H 0.000 4.445 6.457", "H 3.850 4.445 6.457", "H 5.775 1.111 6.457", "H 1.925 1.111 6.457", "Si 2.287 1.168 51.659", "Si 2.491 3.436 44.731", "Si 1.581 5.508 50.801", "Si 3.311 1.171 46.487", "Si -0.495 3.458 43.922", "Si 3.984 6.159 40.111", "Si -1.504 6.296 43.937", "Si 6.313 1.844 46.240", "Si -1.431 3.344 48.886", "Si 3.271 2.044 42.216", "Si -0.104 3.111 51.699", "Si 1.782 3.826 40.104", "Si 3.868 3.603 50.452", "Si -0.815 6.386 49.168", "Si 3.232 6.323 44.504", "Si -0.975 5.029 39.561", "Si 6.200 1.301 42.102", "H -1.187 3.105 52.683", "H 4.755 4.374 51.335", "H 2.774 0.407 52.812", "H 2.295 6.449 51.670", "O 2.065 0.166 50.391", "O 0.715 6.342 49.714", "O -0.356 0.714 45.705", "O -2.202 5.630 40.468", "O 1.002 3.012 44.299", "O 2.234 2.674 41.144", "O 4.702 1.626 41.550", "O -0.373 6.230 38.627", "O 2.866 2.672 46.100", "O 1.775 3.212 38.610", "O 2.524 5.002 45.069", "O -0.909 2.472 47.642", "O 3.476 3.057 43.483", "O 0.186 0.079 38.617", "O 0.293 4.436 40.406", "O 2.616 4.533 50.013", "O 2.847 0.781 47.976", "O -1.190 4.918 48.621", "O -3.062 5.897 43.852", "O -1.621 3.825 38.657", "O -0.893 2.714 42.561", "O -0.567 5.029 43.649", "O 2.921 4.956 40.202", "O 2.675 0.153 45.421", "O 4.912 1.086 46.415", "O 6.100 0.307 43.385", "O -1.481 3.035 45.142", "O 0.621 4.569 51.729", "O 2.603 0.710 42.792", "O 3.382 2.294 51.261", "O 0.907 1.902 52.067", "O -0.637 2.844 50.195", "O 4.677 3.134 49.123", "O 7.243 0.670 41.044"], "doped": ["Si 0.011 0.036 36.933", "Si 1.923 3.273 36.926", "Si -1.848 3.457 36.994", "Si -0.044 6.579 36.944", "Si 0.060 4.419 35.967", "Si 3.845 4.455 36.149", "Si 5.739 1.163 36.227", "Si 1.935 1.086 36.038", "Si 0.026 4.439 33.657", "Si 3.846 4.455 33.784", "Si 5.758 1.138 33.835", "Si 1.928 1.111 33.706", "Si 3.857 2.239 32.957", "Si 1.948 5.597 32.954", "Si -1.929 5.549 32.935", "Si -0.017 2.201 32.933", "Si 3.859 2.232 30.599", "Si 1.940 5.578 30.596", "Si -1.927 5.556 30.581", "Si -0.007 2.213 30.580", "Si 7.707 0.001 29.776", "Si 1.926 3.343 29.822", "Si 5.777 3.335 29.789", "Si 3.854 0.007 29.810", "Si 7.706 0.002 27.425", "Si 1.928 3.340 27.457", "Si 5.778 3.336 27.434", "Si 3.854 0.005 27.449", "Si 0.005 4.450 26.659", "Si 3.851 4.445 26.650", "Si 5.777 1.113 26.650", "Si 1.932 1.120 26.656", "Si 0.005 4.449 24.299", "Si 3.852 4.446 24.293", "Si 5.777 1.114 24.292", "Si 1.931 1.117 24.297", "Si 3.853 2.225 23.503", "Si 1.928 5.559 23.506", "Si -1.921 5.560 23.512", "Si 0.004 2.226 23.510", "Si 3.853 2.225 21.146", "Si 1.928 5.559 21.148", "Si -1.922 5.559 21.152", "Si 0.003 2.226 21.151", "Si 0.003 0.003 20.363", "Si 1.927 3.336 20.360", "Si -1.921 3.337 20.362", "Si 3.852 0.002 20.361", "Si 0.003 0.002 18.004", "Si 1.927 3.336 18.002", "Si -1.922 3.336 18.004", "Si 3.852 0.002 18.002", "Si 0.002 4.447 17.214", "Si 3.852 4.447 17.216", "Si 5.777 1.113 17.216", "Si 1.927 1.113 17.215", "Si 0.001 4.447 14.856", "Si 3.851 4.447 14.857", "Si 5.776 1.113 14.858", "Si 1.926 1.113 14.857", "Si 3.851 2.224 14.070", "Si 1.926 5.558 14.070", "Si -1.924 5.558 14.069", "Si 0.001 2.224 14.069", "Si 3.850 2.223 11.712", "Si 1.926 5.557 11.712", "Si -1.924 5.557 11.711", "Si 0.001 2.223 11.712", "Si 7.700 0.001 10.924", "Si 1.925 3.335 10.924", "Si 5.775 3.335 10.924", "Si 3.850 0.001 10.924", "Si 0.000 0.000 8.571", "Si 1.925 3.334 8.571", "Si -1.925 3.334 8.571", "Si 3.850 0.000 8.571", "Si 0.000 4.445 7.785", "Si 3.850 4.445 7.785", "Si 5.775 1.111 7.785", "Si 1.925 1.111 7.785", "H 0.000 4.445 6.300", "H 3.850 4.445 6.300", "H 5.775 1.111 6.300", "H 1.925 1.111 6.300", "Si 2.287 1.168 51.659", "Si 2.474 3.429 44.721", "Si 1.581 5.508 50.801", "Si 3.311 1.140 46.479", "Si -0.510 3.440 43.892", "Si 3.960 6.173 40.051", "Si -1.516 6.268 43.947", "Si 6.309 1.845 46.231", "Si -1.431 3.344 48.884", "Si 3.255 2.027 42.223", "Si -0.104 3.111 51.699", "Si 1.842 3.779 40.048", "Si 3.868 3.603 50.452", "Si -0.814 6.386 49.168", "Si 3.228 6.301 44.523", "Al -0.940 5.066 39.591", "Si 6.171 1.260 42.102", "H -1.187 3.105 52.683", "H 4.755 4.374 51.335", "H 2.774 0.407 52.812", "H 2.295 6.449 51.670", "O 2.065 0.166 50.391", "O 0.716 6.343 49.715", "O -0.357 0.712 45.705", "O -2.255 5.783 40.454", "O 0.985 3.014 44.291", "O 2.308 2.619 41.062", "O 4.674 1.579 41.581", "O -0.260 6.306 38.494", "O 2.853 2.627 46.066", "O 1.799 3.122 38.522", "O 2.513 4.988 45.102", "O -0.914 2.481 47.631", "O 3.446 3.087 43.452", "O 0.122 0.150 38.529", "O 0.422 4.386 40.397", "O 2.615 4.533 50.013", "O 2.849 0.779 47.976", "O -1.189 4.918 48.623", "O -3.069 5.857 43.884", "O -1.656 3.803 38.535", "O -0.886 2.662 42.543", "O -0.593 5.007 43.593", "O 3.011 4.879 39.966", "O 2.698 0.080 45.440", "O 4.914 1.079 46.411", "O 6.109 0.265 43.383", "O -1.495 3.023 45.118", "O 0.621 4.569 51.729", "O 2.553 0.733 42.845", "O 3.382 2.294 51.261", "O 0.907 1.902 52.067", "O -0.637 2.844 50.195", "O 4.677 3.134 49.123", "O 7.095 0.626 40.954"]}, "notes_on_the_results": {"warnings": ["In r²SCAN a site in the first atomic layer of Si is only 0.06 eV over the interface's lowest and gives a shift of +0.33 eV, so the shift hangs on which is taken.", "HSE06 puts another of the sites 0.07 eV under r²SCAN's lowest, which the main values keep.", "The doped cell has a partly filled band. So its step includes the band bending in Si by any carriers that balance the dopant's charge, and isn't a change in the band offset.", "In r²SCAN the segregation energy from Si changes by −0.32 eV at the lower density, so the main value isn't a lone dopant's."]}, "run_times": ["r²SCAN relaxation in our DFT code, 28 runs (139 to 140 atoms): 63 to 693 s each on 16 vCPUs (AMD EPYC, Intel Xeon).", "search of the dopant's sites with the learned potential PET-MAD (139 atoms): 463 s on 16 vCPUs (Intel Xeon).", "r²SCAN single point in our DFT code, 20 runs (2 to 139 atoms): 4 to 273 s each on 16 vCPUs (AMD EPYC, Intel Xeon).", "r²SCAN single point in our DFT code, 5 runs (139 to 556 atoms): 184 to 677 s each on 32 vCPUs (AMD EPYC).", "HSE06 single point in our DFT code, 8 runs (139 atoms): 86 to 227 s each on 16 vCPUs (AMD EPYC).", "r²SCAN relaxation in our DFT code, 3 runs (556 atoms): 221 to 782 s each on 32 vCPUs (AMD EPYC).", "r²SCAN band edges of a bulk crystal in our DFT code, 2 runs (2 atoms): 4 to 5 s each on 16 vCPUs (AMD EPYC).", "HSE06 band edges of a bulk crystal in our DFT code (2 atoms): 6 s on 16 vCPUs (AMD EPYC)."]}